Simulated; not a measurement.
{"formula": "Mg2Pd4BiSb", "space_group": "R-3m", "property": "Bader charges", "method": {"name": "r²SCAN, with Bader's analysis of the density", "program": "our DFT code", "known_error": "In our tests on over 100 crystals, our DFT code's and VASP's mean charges of an element differed by 0.01 e in the median, and by about 0.3 e at most, in perchlorates, where our DFT code's match a calculation with all the electrons."}, "notes": ["Sites are numbered by element in the order of the structure's list, and are given only where an element's atoms differ by 0.05 e or more.", "A Bader charge is not an oxidation state: in a salt it's usually smaller, and in an alloy it also counts how the atoms share the space.", "Our own script averages the atoms' charges, and gives any maximum of the density on a bond between two like atoms of a non-metal or metalloid to those atoms.", "Electrons between the atoms, as in an electride, count as an atom's unless the density has a maximum there.", "The values leave out spin–orbit coupling."], "structure": {"cell": {"a": 4.632, "c": 22.917}, "sites": [["Mg", "6c", 0, 0, 0.2499], ["Pd", "6c", 0, 0, 0.1289], ["Pd", "6c", 0, 0, 0.3808], ["Bi", "3a", 0, 0, 0], ["Sb", "3b", 0, 0, 0.5]], "relaxed_in": "r²SCAN", "starting_structure": "a calculated one from the Alexandria database"}, "values": {"mean_charges_e": {"Mg": 1.61, "Pd": -0.85, "Bi": 0.05, "Sb": 0.12}, "charges_of_unlike_sites_e": {"Pd1": -0.79, "Pd2": -0.9}, "mean_basin_volumes_Å3": {"Mg": 5.9, "Pd": 21.5, "Bi": 23.6, "Sb": 20.8}}, "ground_state": {"method": "r²SCAN", "program": "our DFT code", "energy_above_hull_meV_per_atom": 53, "magnetic_order": "none"}, "run_times": {"this_property": ["Our DFT code, r²SCAN single point with Bader charges (8 atoms, 784 k-points): 22 s on 4 vCPUs (AMD EPYC)."]}}